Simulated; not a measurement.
{"material": "amorphous In₀.₆Y₀.₄O₁.₅ on GaN", "family": "amorphous insulators on GaN and silicon carbide", "design": {"channel": "GaN", "host": "In", "guest": "Y", "share": 0.4, "nitrogen": 0}, "what": "one cell of amorphous In₀.₆Y₀.₄O₁.₅", "formula": "In25Y17O63", "method": "Quenched from the melt with the learned potential PET-MAD, which also gave the vibrations, and relaxed with its cell in r²SCAN (our DFT code). The gap with vibrations is from one snapshot, so its difference from the gap at rest is noisy. A gap is at Γ. It passes over one filled level for every 20 anions, and up to as many empty ones that are spread over fewer than ten atoms. The optical permittivity is from r²SCAN in VASP.", "check_against_measurements": {"summary": "Barriers for holes were compared with 18 photoemission values from three groups, mostly of simple oxides on GaN. A change of insulator within one group's values was 0.63 eV off, against 1.03 eV for predicting no change, but among the metal oxides alone it was hardly better than predicting no change. Barriers for electrons failed the same check (1.6 eV off, no better than no change), and oxynitrides, the interface's own dipole and the other properties are unchecked.", "properties": {"barrier for holes": {"bar": "missed, with an error in a change of 0.63 eV, where 0.5 was allowed and predicting no change gives 1.03", "least_change_taken_as_resolved": "0.65 eV"}}, "failed": {"barrier for electrons": "an error in a change of 1.63 eV, against a bar of 0.50 and 1.60 for predicting no change"}}, "known_limit": "Against 12 measured cases on GaN and SiC, ten of this method's conduction edges were within about 0.8 eV, as often high as low. MgO's was about 3 eV too low, and that of an oxide of Al and Ti 1.5 eV too high. So a change in the barrier for electrons between insulators was no better than predicting none.", "caveats": ["By our own rule, a cell is partly crystallised if its cations' strongest Bragg peak is over half a perfect crystal's. Glassy ones have 0.15 to 0.4 of it, and some lie between.", "The hybrid's gaps of these glasses can miss those of real films by about 2 eV either way. Silica's is 9.9 eV against a measured 8.9 (Afanas'ev and Stesmans, 2000), and MgO's barriers on GaN are 2.3 eV for holes and 0.1 for electrons, against a measured 1.2 and 2.8 (Supardan and colleagues, 2019)."], "quench_ps": 13.8, "partly_crystallised": false, "density_g_cm3": 5.917, "optical_permittivity_zz": 4.062, "gap_ev": {"r2scan": 2.234, "hse06": 3.187, "dielectric_dependent_pbe0": 3.884, "dielectric_dependent_pbe0_with_vibrations": 3.785}, "cations": {"In": {"anions_around": 5.32, "median_bond_angstrom": 2.151}, "Y": {"anions_around": 6.294, "median_bond_angstrom": 2.295}}, "largest_force_left_ev_angstrom": 0.042, "structure_from_learned_potential": {"lattice_angstrom": [[11.482, 0.0, 0.0], [0.0, 11.482, 0.0], [0.0, 0.0, 11.482]], "sites_fractional": [["O", 0.3489, 0.761, 0.2554], ["In", 0.985, 0.2284, 0.6289], ["In", 0.3212, 0.5269, 0.8835], ["Y", 0.6148, 0.0752, 0.0928], ["In", 0.3504, 0.0367, 0.9615], ["In", 0.5787, 0.0164, 0.8077], ["O", 0.3396, 0.1412, 0.5831], ["O", 0.9031, 0.3642, 0.8559], ["O", 0.7945, 0.6544, 0.4789], ["O", 0.6713, 0.9708, 0.2549], ["O", 0.9835, 0.6266, 0.8826], ["O", 0.8262, 0.1545, 0.5513], ["Y", 0.556, 0.8792, 0.5543], ["Y", 0.2757, 0.981, 0.6805], ["O", 0.1587, 0.9505, 0.5271], ["Y", 0.5177, 0.8459, 0.2363], ["In", 0.3648, 0.641, 0.6184], ["Y", 0.7982, 0.5129, 0.9319], ["In", 0.6437, 0.2293, 0.6069], ["In", 0.5872, 0.588, 0.3868], ["O", 0.5087, 0.1289, 0.9322], ["O", 0.882, 0.8496, 0.7649], ["O", 0.5497, 0.2513, 0.1508], ["O", 0.9876, 0.4863, 0.3712], ["O", 0.4626, 0.5211, 0.2628], ["In", 0.068, 0.0438, 0.4008], ["In", 0.7598, 0.088, 0.3868], ["O", 0.1498, 0.6945, 0.1629], ["O", 0.6651, 0.6849, 0.2257], ["Y", 0.2778, 0.8466, 0.4213], ["O", 0.0741, 0.2004, 0.4789], ["O", 0.0146, 0.1555, 0.9913], ["Y", 0.1701, 0.2613, 0.9188], ["O", 0.1251, 0.2971, 0.7306], ["O", 0.6551, 0.931, 0.9606], ["In", 0.8362, 0.468, 0.4938], ["O", 0.8288, 0.229, 0.2858], ["In", 0.6089, 0.495, 0.6996], ["Y", 0.8027, 0.0035, 0.6714], ["O", 0.2292, 0.6787, 0.9359], ["O", 0.3719, 0.8222, 0.5972], ["O", 0.7165, 0.1423, 0.7837], ["O", 0.4373, 0.9556, 0.3977], ["Y", 0.0288, 0.4663, 0.7683], ["In", 0.2856, 0.5929, 0.2833], ["O", 0.2232, 0.5656, 0.7094], ["O", 0.3232, 0.2118, 0.3109], ["O", 0.2426, 0.654, 0.4537], ["O", 0.1975, 0.942, 0.0443], ["In", 0.9305, 0.1432, 0.1583], ["Y", 0.1253, 0.3298, 0.3472], ["O", 0.7069, 0.4679, 0.1111], ["O", 0.5043, 0.3228, 0.6885], ["O", 0.7175, 0.4615, 0.351], ["Y", 0.7712, 0.8135, 0.347], ["In", 0.8526, 0.1993, 0.8922], ["O", 0.58, 0.0551, 0.6243], ["In", 0.0851, 0.5789, 0.0377], ["In", 0.5653, 0.5839, 0.0971], ["O", 0.4231, 0.9908, 0.1318], ["O", 0.1517, 0.4504, 0.9332], ["O", 0.2258, 0.4096, 0.4908], ["In", 0.1034, 0.5439, 0.5133], ["O", 0.1739, 0.943, 0.2858], ["O", 0.2189, 0.4427, 0.2168], ["O", 0.0156, 0.6478, 0.6347], ["O", 0.6875, 0.6794, 0.9579], ["O", 0.9534, 0.0983, 0.7592], ["O", 0.9127, 0.7383, 0.2517], ["O", 0.3306, 0.3484, 0.8338], ["In", 0.2569, 0.0803, 0.1929], ["Y", 0.0324, 0.8551, 0.1784], ["In", 0.1139, 0.7105, 0.782], ["Y", 0.5058, 0.3147, 0.8932], ["O", 0.9203, 0.9928, 0.2974], ["O", 0.7564, 0.9249, 0.5013], ["O", 0.6455, 0.4257, 0.8666], ["O", 0.2975, 0.2039, 0.0579], ["O", 0.7161, 0.3899, 0.5952], ["O", 0.6063, 0.1954, 0.4187], ["O", 0.4192, 0.9179, 0.8341], ["O", 0.9409, 0.8904, 0.0155], ["O", 0.2251, 0.0903, 0.8384], ["In", 0.6884, 0.3268, 0.2299], ["In", 0.2915, 0.785, 0.0728], ["In", 0.4364, 0.1329, 0.4307], ["Y", 0.0559, 0.987, 0.8892], ["O", 0.4605, 0.6163, 0.7854], ["O", 0.4686, 0.74, 0.0475], ["O", 0.5116, 0.5626, 0.5513], ["O", 0.7796, 0.165, 0.055], ["O", 0.5779, 0.769, 0.4071], ["O", 0.0928, 0.167, 0.2385], ["In", 0.8412, 0.7117, 0.6485], ["In", 0.5366, 0.7651, 0.8725], ["O", 0.4365, 0.4654, 0.02], ["O", 0.975, 0.4112, 0.5932], ["In", 0.7985, 0.8206, 0.9297], ["Y", 0.8484, 0.5631, 0.235], ["Y", 0.3832, 0.3454, 0.1729], ["Y", 0.303, 0.3142, 0.6439], ["O", 0.9328, 0.5057, 0.0861], ["O", 0.15, 0.8769, 0.7735], ["O", 0.6374, 0.8439, 0.7305], ["O", 0.7687, 0.5825, 0.741]]}, "structure_after_r2scan": {"lattice_angstrom": [[11.378, -0.018, -0.326], [-0.018, 11.573, 0.219], [-0.326, 0.219, 11.501]], "sites_fractional": [["O", 0.3474, 0.7598, 0.2578], ["In", 0.9889, 0.2267, 0.6232], ["In", 0.3214, 0.5227, 0.8803], ["Y", 0.6199, 0.0743, 0.0896], ["In", 0.3535, 0.031, 0.9604], ["In", 0.5744, 0.0255, 0.7993], ["O", 0.3332, 0.1346, 0.5866], ["O", 0.9007, 0.3648, 0.8634], ["O", 0.7871, 0.6551, 0.4843], ["O", 0.6722, 0.971, 0.2547], ["O", 0.9835, 0.6146, 0.8831], ["O", 0.8268, 0.1544, 0.5456], ["Y", 0.5574, 0.8787, 0.5506], ["Y", 0.2718, 0.9743, 0.6795], ["O", 0.1573, 0.9426, 0.5191], ["Y", 0.5137, 0.8499, 0.2355], ["In", 0.3662, 0.6452, 0.6238], ["Y", 0.7933, 0.5095, 0.9348], ["In", 0.6522, 0.2328, 0.5955], ["In", 0.5893, 0.5936, 0.3937], ["O", 0.5076, 0.1298, 0.9248], ["O", 0.8853, 0.8444, 0.767], ["O", 0.5481, 0.257, 0.1372], ["O", 0.9848, 0.4919, 0.3723], ["O", 0.4583, 0.5202, 0.2741], ["In", 0.0734, 0.0492, 0.393], ["In", 0.7629, 0.0876, 0.3816], ["O", 0.145, 0.6894, 0.1613], ["O", 0.6636, 0.687, 0.2314], ["Y", 0.2793, 0.848, 0.4177], ["O", 0.0739, 0.2005, 0.4762], ["O", 0.0194, 0.1479, 0.9891], ["Y", 0.1741, 0.2528, 0.916], ["O", 0.1268, 0.2976, 0.7312], ["O", 0.6511, 0.9318, 0.9606], ["In", 0.8384, 0.4752, 0.4968], ["O", 0.8283, 0.2269, 0.2761], ["In", 0.6073, 0.4797, 0.6948], ["Y", 0.8044, 0.0, 0.6695], ["O", 0.2274, 0.6669, 0.9387], ["O", 0.3751, 0.8251, 0.597], ["O", 0.7182, 0.1378, 0.7709], ["O", 0.4364, 0.9595, 0.3958], ["Y", 0.0248, 0.4615, 0.7717], ["In", 0.2824, 0.5917, 0.2924], ["O", 0.2198, 0.5674, 0.7054], ["O", 0.3319, 0.2117, 0.3162], ["O", 0.2415, 0.656, 0.4567], ["O", 0.2013, 0.9352, 0.0383], ["In", 0.9324, 0.1446, 0.1535], ["Y", 0.1125, 0.3386, 0.3467], ["O", 0.6998, 0.4686, 0.1145], ["O", 0.5023, 0.3266, 0.6432], ["O", 0.7154, 0.4649, 0.3547], ["Y", 0.7745, 0.8144, 0.3495], ["In", 0.8557, 0.1966, 0.884], ["O", 0.5743, 0.0603, 0.6053], ["In", 0.092, 0.5589, 0.0445], ["In", 0.5627, 0.591, 0.1036], ["O", 0.4279, 0.9991, 0.1322], ["O", 0.1569, 0.4398, 0.934], ["O", 0.2254, 0.4114, 0.487], ["In", 0.1073, 0.5445, 0.5225], ["O", 0.1755, 0.95, 0.2782], ["O", 0.2105, 0.4476, 0.2122], ["O", 0.0071, 0.6422, 0.6369], ["O", 0.6859, 0.68, 0.9621], ["O", 0.9552, 0.0972, 0.7567], ["O", 0.9128, 0.7398, 0.2582], ["O", 0.347, 0.3481, 0.8323], ["In", 0.2655, 0.0863, 0.1954], ["Y", 0.0321, 0.8504, 0.1776], ["In", 0.1076, 0.7063, 0.7861], ["Y", 0.5088, 0.318, 0.9398], ["O", 0.9224, 0.9947, 0.2906], ["O", 0.7599, 0.9255, 0.5002], ["O", 0.6412, 0.4109, 0.864], ["O", 0.3033, 0.2094, 0.0612], ["O", 0.7337, 0.3885, 0.6072], ["O", 0.6109, 0.2036, 0.4029], ["O", 0.4194, 0.9212, 0.8297], ["O", 0.9405, 0.8874, 0.012], ["O", 0.225, 0.087, 0.8349], ["In", 0.6789, 0.3279, 0.2443], ["In", 0.2852, 0.7754, 0.0717], ["In", 0.4434, 0.1316, 0.4475], ["Y", 0.0583, 0.9803, 0.8883], ["O", 0.4545, 0.6249, 0.7936], ["O", 0.4665, 0.7477, 0.051], ["O", 0.5171, 0.5802, 0.5581], ["O", 0.7812, 0.1592, 0.0422], ["O", 0.5798, 0.7738, 0.4065], ["O", 0.0963, 0.1764, 0.2381], ["In", 0.836, 0.7075, 0.6559], ["In", 0.5326, 0.7715, 0.8754], ["O", 0.4321, 0.472, 0.0326], ["O", 0.9819, 0.4105, 0.5918], ["In", 0.7923, 0.8233, 0.925], ["Y", 0.8462, 0.5661, 0.2338], ["Y", 0.3784, 0.3496, 0.1863], ["Y", 0.3075, 0.3078, 0.6427], ["O", 0.9311, 0.5054, 0.0923], ["O", 0.147, 0.8717, 0.7733], ["O", 0.6417, 0.8582, 0.7349], ["O", 0.7557, 0.5843, 0.7486]]}, "run_times": ["r²SCAN and HSE06 on the channel's crystal in our DFT code (4 atoms): 11 s on 16 vCPUs (Intel Xeon).", "melt, quench and vibrations of the glass with PET-MAD, 6 runs (105 atoms): 1,404 to 2,245 s each on 4 vCPUs (AMD EPYC).", "r²SCAN relaxation of the glass in our DFT code, 6 runs (105 atoms): 129 to 662 s each on 16 vCPUs (AMD EPYC, Intel Xeon).", "levels of the glass in our DFT code, once with HSE06 and twice with dielectric-dependent PBE0, 6 runs (105 atoms): 390 to 559 s each on 16 vCPUs (Intel Xeon).", "melt and quench of the insulator on the channel with PET-MAD, 10 runs (292 atoms): 1,237 to 1,645 s each on 16 vCPUs (AMD EPYC).", "r²SCAN relaxation of the stack in our DFT code, 10 runs (382 atoms): 281 to 666 s each on 16 vCPUs (AMD EPYC, Intel Xeon)."]}